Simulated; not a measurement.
{"film": "amorphous In–Ga–Zn oxide (In:Ga:Zn = 1:1:2)", "defect": "one added H", "method": "Plane-wave PAW DFT in VASP 6.6.1, with the potentials In_d, Ga_d_GW, Zn, O and H, at 450 eV, in a periodic amorphous cell of about 72 metal atoms, made self-consistent at the one k-point (¼, ¼, ¼). Each run begins with a rough one in PBEsol, which in a charged cell gives a BRMIX warning, as it starts from neutral atoms. Every run is a single point at a structure that r²SCAN relaxed in our DFT code, in a cell that a learned potential had quenched. A defect's structure is a minimum from a search about one site. It needn't be the lowest there, nor its charge the stable one. The cell has one defect for about 100 O, and a uniform background cancels any charge. Its O are matched to the perfect film's by the least movement, which also names any vacant site, and a distance from the defect is from the nearest of that site and its H. r²SCAN and LAK are meta-GGAs, and HSE06 is a screened hybrid. A shift is a core electron's binding energy, as XPS sees it, less its element's mean in the perfect cell. An initial-state shift has no hole, and is that of the depth of r²SCAN's 1s level, for the metals too. A shift with the hole comes from the cost in total energy of taking an electron from one atom's O 1s, In 3d, Ga 2p or Zn 2p shell and out of the cell, while the valence electrons relax, without spin, and the atoms and the other core electrons are held. That cost less the 1s level's depth is set against its mean over eight O, or two atoms of that metal, drawn at random from the perfect cell, and the difference is added to the initial-state shift. A defect's cell is aligned with the perfect one on the levels of the half of the atoms that lie furthest from the defect. The atoms described are any hydroxyl's O, the nearest metal to any H on metal and, where electrons are trapped, the nearby metal or pair of metals whose spheres gain most s electrons in r²SCAN. Beside an H, those must also match the metals that hold the electrons in our DFT code. If that leaves no O or no metal, the most changed one is added, which is that within 4 Å whose 1s level the defect moves most, up or down. In, Ga and Zn count as bonded to O within 2.65, 2.35 and 2.5 Å, and to H within 2.45, 2.2 and 2.25, and H to O within 1.3.", "film's_making": "The film is modelled by 8 cubic, periodic and stoichiometric cells of 162 atoms, with no surface and no hydrogen of their own. A learned potential cooled each from a melt, at 30 K/ps from 1,900 to 700 K, at no pressure. Most compositions were cooled more slowly, but those like this one then tend to crystallise. r²SCAN relaxed the cells to zero pressure, though a cube keeps a shear stress of about 1 GPa, and aged them: it put a vacancy (neutral, and +2) or a proton at each O, or a hydride beside each metal atom, relaxed, undid that and relaxed again, and kept any form that was over 0.04 eV lower with no O–O or metal–metal bond. A wider search can still find lower ones. A sputtered or ALD film isn't made so, and its structure may differ.", "known_errors": "An initial-state shift can have the wrong sign beside a defect: in our first 450 or so defects, r²SCAN's hole added 0.4 to 1.0 eV at a hydroxyl, and took 0.3 to 1.0 eV from a metal with trapped electrons, 0.2 ± 0.1 from a hydride's metal and 0.1 ± 0.2 from an O beside a vacancy. Beside a charged defect that was alone, with no free carriers, the shifts would be roughly 0.2 eV higher for each positive charge and lower for each negative one, which can be 100% of them, and that isn't added. The few drawn atoms leave the zero of the shifts with a hole unsure by about 0.04 eV, or 8% of a shift of 0.5 eV. In five defects' cells, a cutoff of 600 eV or four k-points moved r²SCAN's shifts by at most 0.01 eV, or 2% of their mean size. Between gases, such shifts were within about 5% of those of PySCF with all electrons, though each metal had only two or three gases. No larger cell was tried, and no second code has repeated a film.", "lab_check": "Against hydroxyls' measured O 1s shifts in eight crystalline hydroxides and oxyhydroxides, r²SCAN's were 14% (0.16 eV) off on average, mostly too small, which passes our bar of 25%. LAK's and HSE06's were 12% off. In amorphous InGaZnO₄, ZnGa₂O₄ and ZnAl₂O₄, seven separations of O 1s from a metal's line, less the same in that metal's own oxide, were 92% (0.23 eV) off in r²SCAN, which misses that bar, though the sources themselves scatter by 0.1 to 0.3 eV. The shifts of metal–metal bonds in GaSe and InSe had the right sign and were 33% too small, but are too few for a test. No shift at a vacancy or a hydride was checked.", "series": "XPS shifts: added H atoms in amorphous In–Ga–Zn oxide (In:Ga:Zn = 1:1:2)", "cell": {"name": "cell 5, site 79", "atoms_with_no_defect": "In18 Ga18 Zn36 O90", "side_Å": 12.83, "film's_density_g/cm³": 5.67}, "charge": "−1", "hydrogen_is": "H on metal", "atoms_within_4_Å_of_the_defect_or_described_below,_by_their_numbers_in_this_cell,_xyz_in_Å": "H 162: 0.00 0.00 0.00; Zn 44: 1.18 -0.58 -1.09; In 14: -1.58 0.62 0.88; O 110: -2.14 0.74 -1.37; O 156: -0.81 -0.68 2.46; O 93: 2.77 0.27 -0.41; O 148: -0.88 2.57 0.95; O 112: 0.05 -0.66 -2.82; O 131: 1.13 -2.50 -1.07; Zn 69: 0.90 0.01 3.04; Ga 30: 2.96 -0.01 1.37; Ga 26: -1.22 0.71 -2.95; O 79: 2.02 -1.45 2.15; O 126: 2.01 1.37 2.24; Zn 48: -0.57 -2.85 -1.84; Ga 27: -3.26 -0.71 -1.17; O 122: -3.43 -0.55 0.67; In 9: 0.95 3.10 1.75; O 109: -2.43 -2.34 -1.54; Ga 31: -0.86 -2.52 2.64; Zn 47: 2.85 2.26 -0.97; O 150: 1.41 3.58 -0.40; In 17: 1.69 -3.41 0.67; O 75: -0.33 -3.64 1.29", "about_this_form": ["This form came from a search for H on metal, which usually isn't the lowest at this charge: in r²SCAN a hydroxyl beside a metal–metal bond is often lower."], "atoms": [{"line": "O 1s of atom 110", "is": "the most changed O within 4 Å", "neighbours_(and_how_many_O_each_metal_has)": "Ga at 1.83 Å (4 O), Ga at 1.84 Å (4 O), In at 2.32 Å (5 O)", "from_the_defect_Å": 2.65, "in_the_perfect_film": "Ga at 1.84 Å (4 O), Ga at 1.85 Å (4 O), In at 2.20 Å (5 O)", "moved_from_there_Å": 0.36, "initial-state_shift_in_r²SCAN_eV": 0.04, "of_which_the_change_from_the_perfect_film_eV": -0.42, "shift_with_the_hole_eV": {"r²SCAN": 0.17, "LAK": 0.19, "HSE06": 0.19}}, {"line": "Zn 2p of atom 44", "is": "the nearest metal to an H on metal", "neighbours": "O at 1.93, 1.93 and 2.06 Å; H at 1.71 Å; nearest metal Zn at 2.97 Å", "from_the_defect_Å": 1.71, "in_the_perfect_film": "O at 1.91, 1.91, 2.06 and 2.09 Å; nearest metal Zn at 2.92 Å", "moved_from_there_Å": 0.89, "initial-state_shift_in_r²SCAN_eV": 0.27, "of_which_the_change_from_the_perfect_film_eV": 0.31, "shift_with_the_hole_eV": {"r²SCAN": -0.07, "LAK": -0.12, "HSE06": -0.09}}], "other_atoms_within_4_Å": {"columns": "the atom (and its neighbours), its distance from the defect in Å, its initial-state shift in r²SCAN, and the change in that from the perfect film, in eV", "rows": ["In 14 (5 O and 1 H, was 5 O) 1.91 0.13 -0.17", "O 156 (InGaZn2) 2.67 0.03 -0.27", "O 93 (GaZn2) 2.81 -0.26 0.04", "O 148 (In3) 2.88 -0.40 -0.30", "O 112 (Ga2Zn2) 2.89 0.65 -0.06", "O 131 (InZn2) 2.95 -0.48 0.05", "Zn 69 (4 O) 3.17 0.35 -0.04", "Ga 30 (4 O) 3.26 -0.04 0.02", "Ga 26 (4 O) 3.27 0.09 -0.19", "O 79 (In2GaZn) 3.28 0.25 -0.01", "O 126 (InGaZn) 3.31 0.07 0.02", "Zn 48 (4 O) 3.44 0.17 0.08", "Ga 27 (4 O) 3.53 -0.09 -0.13", "O 122 (InGaZn2) 3.54 0.14 -0.09", "In 9 (5 O) 3.68 0.09 -0.05", "O 109 (Ga2Zn) 3.71 0.39 -0.02", "Ga 31 (4 O) 3.75 -0.17 -0.07", "Zn 47 (4 O) 3.77 -0.35 0.02", "O 150 (In2Zn2) 3.86 -0.10 -0.01", "In 17 (6 O) 3.87 -0.06 0.03", "O 75 (InGaZn) 3.88 -0.06 0.01"]}, "initial-state_shifts_in_r²SCAN_of_the_cell's_90_O": {"mean_change_from_the_perfect_film_of_the_12_within_4_Å_eV": -0.09, "greatest_eV": {"here": 0.76, "at_the_same_sites_in_the_perfect_film": 0.72}, "number_over_+0.8_eV": {"here": 0, "at_the_same_sites_in_the_perfect_film": 0}}, "rough_addition_to_the_shifts_beside_the_defect_if_it_were_alone,_with_no_background_or_free_carriers,_as_a_point_charge_in_the_film's_calculated_static_permittivity_eV": -0.23, "mean_seconds_for_one_hole_on_16_vCPUs,_with_the_last_two_starting_from_r²SCAN's_orbitals": {"the start in PBEsol": 164, "r²SCAN": 256, "LAK": 290, "HSE06": 2059}, "run_times": ["r²SCAN ground state, with core levels and field gradients, in VASP, 2 runs (162 to 163 atoms): 481 to 559 s each on 16 vCPUs (AMD EPYC).", "single points with a core hole in r²SCAN, then LAK, then HSE06, in VASP, 2 runs (163 atoms): 2,462 to 3,082 s each on 16 vCPUs (AMD EPYC).", "LAK ground state, with core levels and field gradients, in VASP (163 atoms): 771 s on 16 vCPUs (AMD EPYC).", "HSE06 ground state, with core levels and field gradients, in VASP (163 atoms): 2,969 s on 16 vCPUs (AMD EPYC)."]}